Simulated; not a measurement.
{"formula": "La2IrAg", "space_group": "Pnma", "property": "orbital make-up of the electronic states", "method": {"name": "r²SCAN, with Löwdin's projections of the states", "program": "our DFT code", "known_error": "In our tests on 61 crystals, our DFT code and VASP agreed within 0.05 eV on a centre and 1 point on a share nine times in ten, but another choice of orbitals often changes a share by 10 to 60% of itself, and typically moves a centre by 0.1 eV, or by 0.3 for an early metal's d and 0.7 for a metal's p."}, "notes": ["Our DFT code projects the states on free atoms' orbitals, made orthogonal by Löwdin's method, and our own script averages over energy, so counts and shares are approximate.", "A shell's centre is the mean energy of the middle 80% of its filled states, over all its element's atoms, and its marks are the means around their 10% and 90% points. Its count includes its share of the bonds, so a formally empty shell has one too.", "Energies are from the Fermi level, and states are counted down to −12 eV, or −17 for La 5d. A shell may have gaps between its marks, so its centre is a mean and needn't be a level. Weight in a distant band can pull a mark far out, and the centre too.", "Densities of states are of both spins, and are converged to about 5%, except beside narrow peaks and in dips. Those at the Fermi level are averaged over about 0.1 eV, so beside a steep edge they take in its tail.", "The rest of the states lies in shells that aren't named, such as most elements' outer s, or in no orbital, as between the atoms. Most metals' empty p shells aren't projected on, so their neighbours' counts and shares take in part of that weight.", "The d shell of La is wide enough to take in part of the neighbours' states, so its weight in the filled states and at the Fermi level can be too high.", "The f shell of La is empty in the free atom, so its count is mixed in from other states, and its weight in the filled states and at the Fermi level depends much on the projection.", "These states are calculated without spin–orbit coupling, which would split Ir 5d."], "values": {"filled_shells": {"La 5d": {"electrons_per_atom": 2.2, "centre_eV": -2.19, "lower_mark_eV": -4.4, "upper_mark_eV": -0.2}, "La 4f": {"electrons_per_atom": 0.2, "centre_eV": -2.11, "lower_mark_eV": -3.9, "upper_mark_eV": -0.3}, "Ir 5d": {"electrons_per_atom": 8.0, "centre_eV": -2.56, "lower_mark_eV": -3.5, "upper_mark_eV": -1.8}, "Ag 4d": {"electrons_per_atom": 9.8, "centre_eV": -4.96, "lower_mark_eV": -5.2, "upper_mark_eV": -4.3}}, "states_at_the_fermi_level_per_eV_per_atom": 0.76, "mean_states_per_eV_per_atom_in_ranges_from_the_fermi_level": {"−1.5 to 0 eV": 0.47, "−0.3 to 0 eV": 0.76, "0 to 0.3 eV": 0.84, "0 to 1.5 eV": 0.85}, "shares_at_the_fermi_level_percent": {"La 5d": 65, "Ir 5d": 7, "La 4f": 5, "Ag 4d": 2, "the rest": 22}, "states_at_the_fermi_level_per_eV_per_atom_of_its_element": {"La 5d": 0.99, "La 4f": 0.077, "Ir 5d": 0.2, "Ag 4d": 0.046}}, "structure": {"cell": {"a": 7.602, "b": 7.524, "c": 7.586}, "sites": [["La", "8d", 0.1769, 0.0034, 0.1801], ["Ir", "4c", 0.3897, 0.25, 0.3945], ["Ag", "4c", 0.5012, 0.25, 0.0033]], "relaxed_in": "r²SCAN", "starting_structure": "a calculated one from the Open Quantum Materials Database"}, "ground_state": {"method": "r²SCAN", "program": "our DFT code", "energy_above_hull_meV_per_atom": 48, "magnetic_order": "none"}, "notes_on_the_results": {"notes": ["Within 1.5 eV of the Fermi level the density of states, per eV and atom and averaged over about 0.1 eV, is highest (1.07) at the upper end of that range. Within 1.5 eV of the Fermi level it is lowest (0.12) at −1.00 eV.", "The remaining notes are on the crystal's structure and ground state.", "The crystal lies 48 meV per atom above another structure of this formula, one built by analogy with a form of La₂CoAg, in space group P2_1/m."]}, "run_times": {"this_property": ["Our DFT code, r²SCAN single point with density of states (16 atoms, 5×5×5 k-mesh, 9×9×9 k-mesh for the density of states): 1.8 min on 16 vCPUs (Intel Xeon)."]}}